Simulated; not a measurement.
{"formula": "K3ClF6", "space_group": "P2_1/c", "property": "band gap", "method": {"name": "HSE06, without phonons or spin–orbit coupling, but for the values that name the coupling", "program": "dft"}, "notes": ["Coordinates of k are in the reciprocal axes of the conventional cell."], "structure": {"cell": {"a": 4.155, "b": 6.807, "c": 13.551, "beta": 104.02}, "sites": [["K", "2a", 0, 0, 0], ["K", "4e", 0.2062, 0.1556, 0.7318], ["Cl", "2d", 0.5, 0, 0.5], ["F", "4e", 0.1469, 0.1223, 0.418], ["F", "4e", 0.2336, 0.5149, 0.6886], ["F", "4e", 0.3936, 0.7289, 0.9297]], "relaxed_in": "r²SCAN", "starting_structure": "a calculated one from the Alexandria database"}, "values": {"band_gap_eV": 4.78, "gap_type": "indirect, but nearly direct", "valence_top_at": "zone-boundary point k = (0.5, 0, 0)", "conduction_bottom_at": "zone-boundary point k = (0, 0.5, 0.5)", "least_direct_gap_eV": 4.81, "least_direct_gap_at": "zone-boundary point k = (0.5, 0, 0)", "band_gap_with_spin_orbit_eV": 4.77}, "ground_state": {"method": "r²SCAN", "program": "dft", "energy_above_hull_meV_per_atom": 39, "band_gap_eV": 3.3, "magnetic_order": "none"}, "notes_on_the_results": {"notes": ["The gap with spin–orbit coupling is HSE06's, less the 0.01 eV that the coupling takes from the gap in r²SCAN on this structure."], "on_the_method": {"known_error": "In our tests on ten ionic halides to which it gave 4 to 6 eV, HSE06 was 1.1 to 2.6 eV narrower than the measured band gap."}}, "run_times": {"this_property": ["HSE06 single point with band energies (20 atoms, 20 k-points, bands at 6 k-points): 15 s on 16 vCPUs (Intel Xeon).", "r²SCAN+SOC single point with band energies (20 atoms, 24 k-points, with a search for the band edges over many further k-points): 32 s on 16 vCPUs (Intel Xeon).", "Together these used 13 vCPU-minutes.", "Of these, the runs added for a study of the band edges with spin–orbit coupling (methods run: r²SCAN+SOC) used 8.5 vCPU-minutes.", "A calculation may also rest on runs that weren't added for it."]}}